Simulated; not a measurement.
{"formula": "RbAgHfTeSe2", "space_group": "P2_1/m", "property": "Bader charges", "method": {"name": "r²SCAN+rVV10, with Bader's analysis of the density", "program": "our DFT code", "known_error": "In our tests on over 100 crystals, our DFT code's and VASP's mean charges of an element differed by 0.01 e in the median, and by about 0.3 e at most, in perchlorates, where our DFT code's match a calculation with all the electrons."}, "notes": ["Sites are numbered by element in the order of the structure's list, and are given only where an element's atoms differ by 0.05 e or more.", "A Bader charge is not an oxidation state: in a salt it's usually smaller, and in an alloy it also counts how the atoms share the space.", "Our own script averages the atoms' charges, and gives any maximum of the density on a bond between two like atoms of a non-metal or metalloid to those atoms.", "The values leave out spin–orbit coupling.", "The remaining notes are on the crystal's structure and ground state.", "The ground state's two gaps alone don't show whether spin–orbit coupling has inverted the bands.", "r²SCAN+rVV10 puts Cu's and Ag's filled d levels too high, so such a compound's gap is typically 0.6 to 1.1 eV too narrow, and can close."], "values": {"mean_charges_e": {"Rb": 0.8, "Ag": 0.08, "Hf": 2.05, "Te": -0.7, "Se": -1.12}, "charges_of_unlike_sites_e": {"Se1": -1.07, "Se2": -1.16}, "mean_basin_volumes_Å3": {"Rb": 27.3, "Ag": 20.2, "Hf": 13.8, "Te": 40.3, "Se": 33.1}}, "structure": {"cell": {"a": 8.71, "b": 4.011, "c": 10.268, "beta": 110.7}, "sites": [["Rb", "2e", 0.2264, 0.25, 0.2498], ["Ag", "2e", 0.0715, 0.25, 0.6017], ["Hf", "2e", 0.6814, 0.25, 0.154], ["Te", "2e", 0.7223, 0.25, 0.4408], ["Se", "2e", 0.1214, 0.25, 0.8696], ["Se", "2e", 0.5409, 0.25, 0.8724]], "relaxed_in": "r²SCAN+rVV10", "starting_structure": "a calculated one from the Open Quantum Materials Database"}, "ground_state": {"method": "r²SCAN+rVV10", "program": "our DFT code", "energy_above_hull_meV_per_atom": 0, "magnetic_order": "none"}, "run_times": {"this_property": ["Our DFT code, r²SCAN+rVV10 single point with Bader charges (12 atoms, 120 k-points): 20 s on 16 vCPUs (Intel Xeon)."]}}